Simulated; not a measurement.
{"formula": "Ti2WRh9", "space_group": "P4/mmm", "property": "optical response and colour of a metal", "method": {"name": "r²SCAN", "program": "dft", "known_error": "In our tests on 21 metals, its reflectance near 633 nm missed the measured one by 4 percentage points in the median, but by 19 to 28 in copper, TiN and AuAl₂, and in an earlier test by 38 in VN."}, "notes": ["The spectrum is that of independent particles, without local fields or spin–orbit coupling. The free electrons' damping isn't calculated, but taken as 0.1 eV. The transitions between bands are smeared by 0.1 eV, and their lifetimes, which would smooth peaks and dips, are left out.", "A reflectance is a flat surface's at normal incidence, and the colour is that of its mirror reflection in daylight. They and ε are means over polarisations. The film is free-standing and has that mean ε, and the sunlight is AM1.5G. The sphere is far smaller than the wavelength, and a value for a range is a mean over photon energy.", "The lowest plasmon is taken as the first energy at which ε₁ rises through zero with an ε₂ under 2, or under 5 if that zero is sharp. The strongest peak of energy loss can lie far higher. Over 8 eV ε₁ often grazes zero, so the plasmon can be many eV wide, and another zero could have counted. Its energy hasn't been tested against measurement."], "structure": {"cell": {"a": 3.825, "c": 11.475}, "sites": [["Ti", "2g", 0, 0, 0.3377], ["W", "1a", 0, 0, 0], ["Rh", "1c", 0.5, 0.5, 0], ["Rh", "2e", 0, 0.5, 0.5], ["Rh", "2h", 0.5, 0.5, 0.3323], ["Rh", "4i", 0, 0.5, 0.1638]], "relaxed_in": "r²SCAN", "starting_structure": "a calculated one from the Alexandria database"}, "values": {"unscreened_plasma_energy_of_free_electrons_eV": 5.44, "least_unscreened_plasma_energy_over_polarisations_eV": 5.2, "polarisation_of_plasmon_and_onset": "none, as they are those of the mean ε", "lowest_plasmon_eV": 9.56, "interband_onset_eV": null, "reflectance_percent": {"450 nm": 72, "550 nm": 65, "633 nm": 65, "650 nm": 65}, "permittivity_at_633_nm": {"ε1": 5.0, "ε2": 47}, "interband_ε2": {"0.5 eV": 29, "0.75 eV": 32, "1 eV": 53, "1.25 eV": 42, "1.5 eV": 48, "2 eV": 46, "3 eV": 32, "5 eV": 7.4}, "colour_CIELAB": {"L*": 85, "a*": 2, "b*": -5, "C*": 5}, "sunlight_absorbed_by_an_opaque_piece_percent": 34, "daylight_through_a_10_nm_film_percent": 8, "width_of_hyperbolic_range_eV": 0.0, "absorption_of_a_small_sphere_in_water_um2_per_um3": {"400 to 700 nm": 5.7, "700 to 1350 nm": 2.5}, "mean_interband_ε2_from_800_to_2500_nm": 42}, "ground_state": {"method": "r²SCAN", "program": "dft", "energy_above_hull_meV_per_atom": 0, "magnetic_order": "none"}, "notes_on_the_results": {"notes": ["The free electrons' plasma energy is 5.44 eV (5.6 across c and 5.2 along c). The mean ε₁ first rises through zero at 0.72 eV, but with an ε₂ of 38 that is too damped to count as a plasmon. The lowest zero that is sharp, or has little loss, is the plasmon at 9.56 eV.", "Up to 8 eV, the mean ε₂ of the transitions between bands has local peaks of 52 at 1.0 eV and 54 at 1.7 eV. It is already over 1 at 0.3 eV, the lowest energy that is looked at, so no onset is given. A clear window, in which it stays under 1 just above the plasmon, is looked for only where the plasmon lies under 5 eV.", "The absorption of a small sphere of it in water has no strong, clear peak between 0.5 and 5 eV, but rises to 49 μm² per μm³ by 5 eV. The sphere's plasmon needs ε₁ near −3.5 and a small ε₂.", "From 2.39 eV to 2.51 eV, ε₁ is negative for one polarisation and positive for another. But to count as hyperbolic it has to be larger in size than ε₂ in both, and no such range is 0.05 eV wide. Within that stretch it comes nearest at 2.45 eV, where ε is −2.9 + 48i across c and 3.1 + 48i along c."]}, "run_times": {"this_property": ["r²SCAN single point with independent-particle optics (12 atoms, 384 k-points, 192-point k-mesh for the optics, 211 bands, k·p interpolation between the k-points): 3.4 min on 4 vCPUs (Intel Xeon)."]}}